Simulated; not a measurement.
{"formula": "WRu3", "space_group": "P-6m2", "property": "dilute substitutional solute", "of": {"solute": "Cu"}, "method": {"name": "r²SCAN supercell, relaxed in a fixed cell and corrected for its strain", "program": "dft", "known_error": "In pure non-magnetic metals, plain r²SCAN missed 22 measured heats of solution by 0.13 eV on average and up to 0.5, 32 changes of volume by 0.6 Å³ and up to 3.8, with transition metals' the worst, and 18 bindings with a vacancy by 0.07 eV and up to 0.2, and all three heats at saturation were 0.3 to 0.7 eV too high; no compound was checked."}, "notes": ["One atom of Cu took the place of one of W or Ru in a supercell of 48 atoms that repeats every 9.5 Å, and the atoms were relaxed in the fixed cell. Each of three unlike sites was calculated.", "No site between the atoms was calculated. Each relaxation kept its starting symmetry, so a lower form with less would have been missed. Zero-point motion and the entropy of vibrations are left out.", "An element's sites are numbered in the order in which the structure lists them.", "The values leave out spin–orbit coupling."], "caution": "The crystal's structure or ground state is in some doubt; see the notes after the results.", "values": {"replaces": "W", "heat_of_solution_from_its_element_eV": -0.04, "chemical_potential_of_the_replaced_atom_for_that_heat_from_its_element_eV": 0.0, "heat_of_solution_at_saturation_eV": -0.04, "change_of_volume_Å3_per_solute_atom": -4.3}, "structure": {"cell": {"a": 2.737, "c": 8.707}, "sites": [["W", "1a", 0, 0, 0], ["Ru", "1b", 0, 0, 0.5], ["Ru", "2h", "1/3", "2/3", 0.2563]], "relaxed_in": "r²SCAN", "starting_structure": "an ordered model of a disordered alloy, made by putting other elements into a structure from the Materials Project or the Crystallography Open Database and relaxing it with the learned potential PET-OMat"}, "ground_state": {"method": "r²SCAN", "program": "dft", "energy_above_hull_meV_per_atom": 131, "magnetic_order": "none"}, "notes_on_the_results": {"notes": ["Its heat of solution on W is −0.04 eV, counted from fcc Cu (space group Fm-3m), so dissolving it gives off heat. That is for the growth of the host that favours the solute most, with a chemical potential, counted from the element at 0 K, of 0.00 eV for W, in equilibrium with solid W₃Ru₁₃ from our own calculations. It would be 0.65 eV on Ru2 and 0.77 eV on Ru1, in the growth that favours each. None of the compounds of Cu that were calculated would form first in that growth, so the heat at saturation is the same. With little or no cost even then, it may dissolve far beyond the dilute limit, or form a compound that isn't listed. The host lies 128 meV per atom above its competing phases, which set the chemical potentials. Its own atoms' are on average that much higher, and one element's may be several times that, which would shift the heats.", "Relaxing moves the nearest atoms: 6 Ru by under 0.01 Å on average; 6 W by 0.05 Å inwards on average. By the cell's stress and the host's bulk modulus, each atom of Cu would shrink the crystal by 4.3 Å³, or 30% of a mean atom's volume. For the fixed cell's strain, 0.02 eV has been taken off its energy there. The Cu has next to no moment.", "The remaining notes are on the crystal's structure and ground state.", "The crystal lies 131 meV per atom above another structure of this formula, one from the Materials Project in space group P6_3/mmc."]}, "run_times": {"this_property": ["Choice of a supercell: 4 s on 16 vCPUs (AMD EPYC).", "r²SCAN single point, 3 runs (4 atoms, 2,592 k-points): 16 to 19 s each on 4 vCPUs (AMD EPYC), summing to 53 s.", "r²SCAN single point, 6 runs (48 atoms): from 33 s (25 k-points, spin-polarised) to 2.1 min (6×6×6 k-mesh) on 16 vCPUs (AMD EPYC), summing to 7.6 min.", "r²SCAN relaxation in a fixed cell, 6 runs (48 atoms, 25 k-points): from 25 s (4 steps) to 34 s (5 steps) on 16 vCPUs (AMD EPYC), summing to 2.9 min.", "Together these used 2.9 vCPU-hours.", "Its runs, timed or not, include those on the perfect crystal, but not any shared ones behind its elements' energies and its competing phases."]}}